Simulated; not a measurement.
{"formula": "Y2B3C2", "space_group": "Cmmm", "property": "vacancy", "of": {"defect": "C vacancy", "charge": 0}, "method": {"name": "r²SCAN supercell, relaxed in a fixed cell", "program": "dft", "known_error": "In 25 pure metals the vacancy's energy was 0.3 eV from the measured one on average and up to 1.1 eV off; no alloy or metallic compound was checked, and of magnetic compounds only two oxides, whose O vacancies were 0.3 and 0.9 eV too high."}, "notes": ["It is in a supercell of 63 atoms that repeats every 9.3 Å.", "Its cell was run without spin, so no moment was looked for.", "In the compound the chemical potential of C is at most its element's, and wherever it is lower, the vacancy costs less by as much."], "structure": {"cell": {"a": 3.395, "b": 13.7, "c": 3.643}, "sites": [["Y", "4i", 0, 0.1361, 0], ["B", "2c", 0.5, 0, 0.5], ["B", "4j", 0, 0.2829, 0.5], ["C", "4j", 0, 0.3953, 0.5]], "relaxed_in": "r²SCAN", "starting_structure": "a measured one from the Crystallography Open Database"}, "values": {"formation_energy_with_its_atom_put_in_its_element_eV": 2.19, "the_same_with_no_atom_moved_eV": 2.46, "element_as": "graphite (space group P6_3/mmc)", "change_of_net_moment_muB": null}, "ground_state": {"method": "r²SCAN", "program": "dft", "energy_above_hull_meV_per_atom": 3, "magnetic_order": "none"}, "notes_on_the_results": {"notes": ["Relaxing moves the nearest atoms: 2 B by 0.13 Å outwards on average.", "A learned potential (PET-OMat) gave DFT its first guess, and found no other low minimum by pushing the atoms around this vacancy."]}, "run_times": {"this_property": ["The learned potential PET-OMat, relaxations of a supercell with a vacancy (62 atoms, 1 defect position): 96 s on 16 vCPUs (AMD EPYC).", "r²SCAN relaxation in a fixed cell, 2 runs (3×3×3 k-mesh, 5 steps): 30 s (62 atoms) and 31 s (63 atoms) on 16 vCPUs (AMD EPYC).", "r²SCAN single point, 3 runs: from 17 s (62 atoms, 3×3×3 k-mesh) to 1.9 min (62 atoms, 200 k-points) on 16 vCPUs (AMD EPYC), summing to 2.5 min.", "r²SCAN single point (7 atoms, 243 k-points): 13 s on 4 vCPUs (AMD EPYC).", "Together these used 82 vCPU-minutes.", "Its runs, timed or not, include those on the perfect crystal, but not any shared ones behind its element's energy."]}}